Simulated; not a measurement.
{"material": "amorphous Si₇₇C₁₆H₇ at 2.175 g/cm³", "family": "covalent amorphous films", "design": {"base": "Si", "second": "C", "second_percent": 16, "third": "H", "third_percent": 7, "fourth": null, "fourth_percent": 0, "packing": 92}, "nominal_atomic_percent": {"C": 16.0, "H": 7.0, "Si": 77.0}, "method": "One cell of this glass, which learned potentials quenched from the melt and DFT then relaxed. One cell's values scatter about the glass's. Springs hindered gas molecules from forming while it was hot, and where there is Si they also hinder any O from bonding to C or H. The density is an input. So fast a quench leaves far more dangling bonds than a real film has, and the composition may really crystallise or unmix. VASP then calculated the cells in r²SCAN+rVV10 at one k-point, without spin. A cell counts as relaxed if no force is over 0.15 eV/Å. A learned potential proposes how the ions follow a strain or a field, and directions in which it slides are pinned. That can leave one cell's modulus a fifth too high. The moduli are Voigt's averages, an upper bound. Neighbours are counted within 0.4 Å of the sum of their covalent radii but not across four-membered rings, and their means are over the atoms other than hydrogen. The mean bond length averages each kind of bond's median, and leaves out bonds to hydrogen. The formation energy is from the elements' crystals and molecules, whose runs had their own cutoff and k-meshes, with no correction. The electrons' responses are plain r²SCAN's. The spectrum is of independent electrons on a finer mesh, with the empty bands raised by HSE06's shift. The index is at 633 nm, from ε∞ in a finite field, with that spectrum's dispersion. A defect's absorption can pull a cell's index below √ε∞.", "check_against_measurements": {"summary": "Against measurements on deposited films, at their measured densities, this method's mean error, and its root-mean-square error in a change, were: Young's modulus 15% high and 31% (9 cases, and 4 with no value); index 31% high and 76% (10 cases, and 7 with no value); dielectric constant κ 4% low and 23% (13 cases, and 1 with no value). Over amorphous materials of all sorts, they were 1% high and 2% for 50 bond lengths, and 1% high and 13% for 53 coordination numbers. The index did no better than predicting no change. No formation energy or thermal conductivity was compared.", "properties": {"Young's modulus": {"bar": "missed, with an error in a change of 31%, against a bar of 22% and 143% for predicting no change", "least_change_taken_as_resolved": "37%"}, "dielectric constant κ": {"bar": "missed, with an error in a change of 23%, against a bar of 15% and 40% for predicting no change", "least_change_taken_as_resolved": "27%"}, "mean bond length": {"bar": "missed, with an error in a change of 2.7% among films, against a bar of 2% and 22% for predicting no change", "least_change_taken_as_resolved": "4%"}, "mean coordination number": {"bar": "missed, with an error in a change of 13% (15% among films), against a bar of 10% and 69% for predicting no change", "least_change_taken_as_resolved": "17%"}}, "failed": {"refractive index": "an error in a change of 76%, against a bar of 3.5% and 18% for predicting no change"}}, "atoms_in_the_cell": {"C": 17, "H": 6, "Si": 80}, "density_g_per_cm3": 2.175, "youngs_modulus_gpa": 113.395, "mean_coordination": 3.959, "mean_bond_length_angstrom": 2.225, "formation_energy_ev_per_atom": 0.286, "pressure_gpa": -3.945, "bulk_modulus_gpa": 64.851, "shear_modulus_gpa": 46.913, "failures": [], "structure_from_the_learned_potential": {"cubic_cell_side_angstrom": 12.333, "positions_angstrom": {"C": [[1.831, 0.817, 1.537], [1.929, 9.944, 1.919], [2.39, 9.848, 6.568], [6.337, 9.616, 4.018], [1.485, 11.618, 4.005], [0.66, 8.558, 4.414], [4.487, 11.465, 2.261], [11.55, 10.393, 1.988], [3.405, 4.241, 4.447], [5.376, 8.843, 6.843], [5.858, 6.566, 4.815], [1.269, 0.672, 6.436], [1.94, 6.968, 1.999], [4.216, 11.509, 5.379], [3.765, 8.81, 3.962], [4.426, 8.532, 0.897], [2.773, 6.675, 5.734]], "H": [[9.035, 3.566, 0.777], [8.461, 3.715, 2.584], [7.242, 3.796, 9.401], [4.688, 4.913, 6.508], [9.581, 8.396, 4.546], [4.969, 3.675, 8.756]], "Si": [[3.996, 8.417, 11.363], [9.725, 8.731, 5.997], [0.957, 9.396, 7.712], [2.95, 4.63, 11.548], [1.063, 0.968, 12.25], [3.431, 3.764, 2.653], [9.905, 0.508, 7.132], [5.17, 11.339, 8.884], [6.813, 5.9, 6.34], [7.123, 4.061, 3.129], [2.304, 11.497, 5.651], [1.051, 3.16, 11.29], [10.261, 11.348, 10.424], [8.905, 9.62, 11.307], [4.299, 5.635, 5.257], [11.33, 8.391, 1.436], [4.667, 10.458, 3.839], [11.992, 2.624, 9.311], [10.835, 1.449, 3.67], [0.798, 6.878, 0.473], [1.7, 2.2, 2.707], [0.713, 0.899, 4.581], [0.621, 10.123, 3.295], [5.775, 7.492, 10.13], [10.427, 12.034, 1.958], [1.267, 7.476, 8.949], [8.981, 6.654, 6.765], [5.46, 2.883, 1.766], [8.731, 5.937, 11.237], [3.142, 5.632, 1.396], [8.645, 10.79, 6.449], [6.786, 9.874, 7.767], [7.415, 3.657, 5.508], [9.128, 1.948, 5.433], [7.43, 10.101, 0.826], [7.523, 8.71, 2.778], [11.964, 3.389, 2.65], [5.752, 0.586, 2.574], [12.243, 0.641, 7.791], [6.546, 0.953, 8.627], [3.049, 8.507, 2.172], [12.028, 4.491, 0.465], [2.277, 6.875, 10.958], [5.984, 3.017, 9.634], [5.203, 7.172, 7.869], [0.05, 11.077, 9.198], [2.535, 11.691, 2.328], [10.104, 2.151, 10.646], [3.427, 2.45, 4.962], [2.42, 2.083, 6.959], [5.246, 3.807, 11.773], [10.998, 0.541, 12.127], [5.111, 0.784, 4.888], [1.751, 4.26, 7.517], [8.884, 0.656, 9.256], [2.908, 6.348, 7.603], [5.244, 6.848, 1.242], [0.62, 10.062, 0.635], [6.83, 1.506, 6.242], [11.944, 4.789, 8.33], [1.843, 5.07, 5.252], [7.71, 8.675, 9.552], [9.848, 4.06, 11.968], [0.407, 7.179, 3.131], [10.219, 7.704, 11.809], [11.162, 5.881, 6.284], [6.393, 5.886, 11.718], [6.649, 6.427, 3.11], [11.437, 6.809, 9.693], [12.081, 5.187, 4.202], [11.989, 8.263, 6.041], [5.409, 8.351, 4.992], [1.541, 11.319, 11.059], [3.91, 10.722, 10.931], [9.161, 6.889, 9.059], [7.904, 10.575, 4.24], [5.042, 10.347, 0.763], [8.018, 11.853, 2.281], [4.2, 10.345, 6.948], [2.414, 8.455, 5.178]]}}, "structure_relaxed_by_dft": {"cubic_cell_side_angstrom": 12.333, "positions_angstrom": {"C": [[1.824, 0.823, 1.51], [1.921, 9.936, 1.92], [2.392, 9.85, 6.557], [6.346, 9.629, 4.012], [1.478, 11.644, 3.981], [0.645, 8.563, 4.424], [4.486, 11.465, 2.239], [11.533, 10.37, 1.958], [3.418, 4.199, 4.506], [5.382, 8.839, 6.84], [5.847, 6.56, 4.816], [1.301, 0.697, 6.423], [1.928, 6.964, 1.995], [4.221, 11.506, 5.375], [3.768, 8.805, 3.951], [4.416, 8.522, 0.888], [2.77, 6.678, 5.73]], "H": [[9.001, 3.536, 0.769], [8.498, 3.738, 2.615], [7.267, 3.815, 9.401], [4.694, 4.937, 6.544], [9.525, 8.377, 4.617], [4.983, 3.75, 8.723]], "Si": [[3.98, 8.43, 11.356], [9.717, 8.728, 6.065], [0.971, 9.399, 7.716], [2.943, 4.661, 11.561], [1.043, 0.978, 12.233], [3.435, 3.735, 2.708], [9.91, 0.497, 7.118], [5.169, 11.353, 8.84], [6.8, 5.938, 6.366], [7.14, 4.07, 3.127], [2.3, 11.5, 5.634], [1.042, 3.176, 11.269], [10.26, 11.345, 10.396], [8.927, 9.611, 11.291], [4.295, 5.634, 5.269], [11.262, 8.4, 1.513], [4.675, 10.456, 3.826], [11.98, 2.612, 9.285], [10.843, 1.446, 3.626], [0.778, 6.908, 0.474], [1.686, 2.203, 2.693], [0.742, 0.954, 4.576], [0.629, 10.128, 3.301], [5.766, 7.499, 10.132], [10.393, 12.032, 1.913], [1.287, 7.491, 8.944], [8.986, 6.64, 6.782], [5.458, 2.893, 1.777], [8.699, 5.921, 11.236], [3.136, 5.603, 1.446], [8.652, 10.798, 6.412], [6.799, 9.879, 7.769], [7.387, 3.685, 5.539], [9.105, 1.943, 5.41], [7.424, 10.085, 0.813], [7.544, 8.699, 2.767], [11.96, 3.399, 2.627], [5.74, 0.596, 2.557], [12.258, 0.637, 7.768], [6.538, 0.974, 8.612], [3.048, 8.507, 2.176], [11.997, 4.496, 0.446], [2.266, 6.892, 10.951], [5.984, 3.06, 9.595], [5.189, 7.184, 7.876], [0.034, 11.076, 9.166], [2.529, 11.702, 2.311], [10.1, 2.136, 10.639], [3.476, 2.464, 5.183], [2.614, 1.941, 7.252], [5.231, 3.809, 11.748], [11.008, 0.524, 12.1], [5.098, 0.784, 4.875], [1.799, 4.204, 7.515], [8.876, 0.654, 9.234], [2.898, 6.341, 7.605], [5.232, 6.833, 1.253], [0.627, 10.127, 0.642], [6.82, 1.516, 6.229], [11.979, 4.766, 8.325], [1.832, 5.047, 5.296], [7.728, 8.662, 9.538], [9.809, 4.039, 11.955], [0.397, 7.174, 3.148], [10.236, 7.662, 11.8], [11.173, 5.87, 6.292], [6.373, 5.891, 11.719], [6.643, 6.434, 3.104], [11.448, 6.811, 9.656], [12.096, 5.176, 4.209], [11.976, 8.24, 6.064], [5.414, 8.355, 4.973], [1.539, 11.332, 11.017], [3.927, 10.743, 10.906], [9.149, 6.845, 9.076], [7.958, 10.547, 4.17], [5.04, 10.345, 0.743], [7.987, 11.866, 2.245], [4.2, 10.342, 6.927], [2.414, 8.456, 5.172]]}}, "run_times": ["melt and quenches on learned NEPs in LAMMPS, and an anneal on PET-MAD-S 1.6, 6 runs (103 to 108 atoms): 4,720 to 5,143 s each on 4 vCPUs (AMD EPYC).", "r²SCAN+rVV10 relaxation in VASP, 6 runs (103 to 108 atoms): 698 to 1,457 s each on 16 vCPUs (AMD EPYC).", "r²SCAN response to a field in VASP, 4 runs (103 to 108 atoms): 2,082 to 3,050 s each on 16 vCPUs (AMD EPYC).", "r²SCAN+rVV10 force constants in VASP, 4 runs (103 to 108 atoms): 575 to 870 s each on 16 vCPUs (AMD EPYC).", "r²SCAN+rVV10 elastic constants in VASP, 6 runs (103 to 108 atoms): 576 to 2,123 s each on 16 vCPUs (AMD EPYC, Intel Xeon).", "HSE06 levels in VASP, 4 runs (103 to 108 atoms): 80 to 222 s each on 16 vCPUs (AMD EPYC, Intel Xeon).", "r²SCAN optical spectrum in VASP, 4 runs (103 to 108 atoms): 729 to 937 s each on 16 vCPUs (AMD EPYC)."]}